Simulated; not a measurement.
{"formula": "Pd4Te3Br4", "space_group": "P-1", "property": "relaxed structure and formation energy", "method": {"name": "r²SCAN+rVV10", "program": "dft", "known_error": "On layered crystals in our tests, it missed measured formation enthalpies by 0.08 eV per atom and volumes by 1.9% on average. Its competing phases and elements may have used any of our builds. Put on one zero, their energies agreed within 0.13 meV per atom in nine of ten, but about one magnetic run in fifty ended in another state."}, "notes": ["The values with spin–orbit coupling rest on a further run, with no atom moved. All the others leave it out.", "The hull is built from a list of measured and predicted phases of these elements, in the same method. Most of those were relaxed by a learned potential and then loosely by DFT, which in a few left the potential's cell as it was.", "In our tests the cohesive energies of 22 transition metals missed by 0.4 eV per atom on average, and a compound carries its elements' errors in proportion.", "A label such as Pd1 counts that element's sites, in the structure's order.", "The formation energy is relative to fcc Pd (ferromagnetic in r²SCAN+rVV10, unlike the real metal; the moments lower that metal by about 10 meV per Pd atom), trigonal Te and solid Br₂.", "Our list of phases has no other structure of this formula, so none was compared."], "caution": "Some of these results are doubtful; see the notes after them.", "values": {"formation_energy_eV_per_atom": -0.423, "energy_above_hull_meV_per_atom": 0, "cohesive_energy_eV_per_atom": 3.26, "band_gap_eV": 0.73, "gap_is_direct": false, "least_direct_gap_eV": 0.88, "density_g_per_cm3": 6.33, "volume_Å3_per_atom": 26.88, "magnetic_order": "none", "formation_energy_with_spin_orbit_eV_per_atom": -0.417, "band_gap_with_spin_orbit_eV": 0.73, "least_direct_gap_with_spin_orbit_eV": 0.87, "dimensions_of_bonding": 2, "is_polar": false, "nearest_neighbours_Å": {"Pd–Br": 2.52, "Pd–Te": 2.53}, "neighbours": {"Pd1 and Pd2": "2 Te at 2.53 to 2.54 Å and 3 Br (2 at 2.54 to 2.60 and 1 at 3.27 to 3.28 Å) [PdTe₂Br₂ square, angles 80 to 96°]", "Pd3": "2 Br at 2.52 and 2.58 Å and 3 Te (2 at 2.54 and 1 at 3.29 Å)", "Pd4": "3 Br (1 at 2.59, 1 at 2.61 and 1 at 2.78 Å) and 3 Te (2 at 2.61 and 1 at 2.62 Å) [PdBr₃Te₃ octahedron, angles 77 to 100°]", "Te1 and Te2": "3 Pd at 2.53 to 2.62 Å", "Te3": "4 Pd (2 at 2.54, 1 at 2.61 and 1 at 3.29 Å)", "Br1 and Br2": "3 Pd (2 at 2.52 to 2.55 and 1 at 3.27 to 3.28 Å, the nearest two 85 to 86° apart)", "Br3": "3 Pd (1 at 2.58, 1 at 2.60 and 1 at 2.78 Å)", "Br4": "2 Pd at 2.59 and 2.61 Å (90° apart)"}, "shortest_distances_of_other_pairs_Å": {"Pd–Pd": 3.32}, "lowest_mixture_of_other_formulas": [{"formula": "PdTeBr", "space_group": "P4_2/mmc", "share_of_atoms": 0.682, "formation_energy_eV_per_atom": -0.436, "structure_is_by_analogy": true}, {"formula": "PdBr2", "space_group": "P2_1/c", "share_of_atoms": 0.204, "formation_energy_eV_per_atom": -0.4, "structure_is_by_analogy": true}, {"formula": "Pd3Te2", "space_group": "R32", "share_of_atoms": 0.114, "formation_energy_eV_per_atom": -0.389, "structure_is_from": "OQMD"}], "energy_above_that_mixture_meV_per_atom": 0}, "structure": {"cell": {"a": 8.488, "b": 8.473, "c": 8.669, "alpha": 73.03, "beta": 82.74, "gamma": 88.79}, "sites": [["Pd", "2i", 0.0151, 0.0804, 0.2014], ["Pd", "2i", 0.059, 0.2884, 0.4969], ["Pd", "2i", 0.2829, 0.9184, 0.5111], ["Pd", "2i", 0.4257, 0.3139, 0.1636], ["Te", "2i", 0.1187, 0.3628, 0.1909], ["Te", "2i", 0.3085, 0.0205, 0.2026], ["Te", "2i", 0.352, 0.218, 0.4783], ["Br", "2i", 0.0452, 0.2108, 0.8046], ["Br", "2i", 0.2291, 0.627, 0.5102], ["Br", "2i", 0.2782, 0.832, 0.823], ["Br", "2i", 0.4734, 0.3926, 0.8495]], "relaxed_in": "r²SCAN+rVV10", "before_relaxation": {"source": "a calculated one from the Materials Project", "space_group": "P-1", "cell": {"a": 8.577, "b": 8.7, "c": 8.966, "alpha": 71.74, "beta": 81.9, "gamma": 89.08}, "sites": [["Pd", "2i", 0.016, 0.0833, 0.2046], ["Pd", "2i", 0.0594, 0.2817, 0.4965], ["Pd", "2i", 0.2819, 0.9199, 0.5064], ["Pd", "2i", 0.4235, 0.3142, 0.1636], ["Te", "2i", 0.118, 0.3577, 0.1977], ["Te", "2i", 0.3064, 0.0256, 0.2055], ["Te", "2i", 0.3494, 0.2145, 0.4717], ["Br", "2i", 0.0423, 0.2019, 0.7981], ["Br", "2i", 0.2253, 0.6331, 0.5098], ["Br", "2i", 0.2763, 0.8325, 0.8107], ["Br", "2i", 0.4771, 0.396, 0.8569]]}}, "notes_on_the_results": {"notes": ["DFT reaches this structure both by itself and after a learned potential has taken the relaxation's first steps. No distortion of lower symmetry was looked for, except any that an order of spins or orbitals brings, so the crystal may be unstable against one.", "Through its 2 to 3 Te and 2 to 3 Br, each Pd shares edges with 2 to 5 Pd, and corners with 1 to 7 Pd (Pd–Br/Te–Pd 80 to 175°).", "The strongest bonds, judged by their lengths, form layers, and the shortest contact between those is Pd–Br at 3.27 Å.", "No moments survive from a start with parallel spins.", "The band gap is indirect, from the zone-boundary point k = (0.5, −0.5, 0) to a point near k = (0.03, 0.29, 0.56). The least direct gap lies at a point near k = (0.03, 0.29, 0.56). Here k is in the reciprocal axes of the conventional cell.", "In our tests on compounds of Rh, Ir, Pd, Pt or Au with oxygen or a halogen, so narrow a gap in r²SCAN+rVV10 was typically 45 to 65% narrower than HSE06's, which may itself be too wide."]}, "run_times": {"relaxation_and_ground_state": ["The learned potential PET-MAD, first guess at the structure, which DFT may not use (22 atoms): 13 s on 4 vCPUs (AMD EPYC).", "r²SCAN+rVV10 single point, 5 runs (22 atoms): from 9 s (3×3×3 k-mesh) to 29 s (96 k-points) on 16 vCPUs (AMD EPYC), summing to 1.9 min.", "r²SCAN+rVV10 relaxation, 4 runs (22 atoms): from 12 s (3×3×3 k-mesh, 4 steps) to 45 s (36 k-points, 9 steps) on 16 vCPUs (AMD EPYC), summing to 1.9 min.", "r²SCAN+rVV10 single point with band energies, 3 runs (22 atoms, 48 k-points): from 22 s (bands at 15 k-points) to 60 s (bands at 155 k-points) on 16 vCPUs (AMD EPYC), summing to 2.0 min.", "r²SCAN+rVV10+SOC single point with band energies (22 atoms, 3×3×3 k-mesh, bands at 13 k-points): 31 s on 16 vCPUs (AMD EPYC).", "Together these used 1.7 vCPU-hours."]}}